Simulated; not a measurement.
{"title": "CF₄ breaking its C–F bond, on bare θ-TaN(0001), ending in Ta", "sort": "an etchant's dissociation", "process": "chemical etching, by neutral molecules or atoms in a vacuum, with no ions, light or solvent", "equation": "the surface + CF₄(g) → CF₃ (on 3 Ta) + F (on 3 Ta)", "notation": "A star marks an atom that is bound to the rest of the solid, a dot a dangling bond, and (g) one molecule or atom in the gas.", "surface": "bare θ-TaN(0001), ending in Ta.", "molecules": ["CF₄, carbon tetrafluoride"], "series": [{"series": "A molecule breaks one of its bonds on a bare surface (the surface: bare θ-TaN(0001), ending in Ta)", "what_changes": "the etchant", "here": "CF₄"}, {"series": "A molecule breaks one of its bonds on a bare surface (the etchant: CF₄)", "what_changes": "the surface and its site", "here": "bare θ-TaN(0001), ending in Ta"}], "method": {"slab": "The slab was cut from the bulk crystal, with 7 atomic layers, and Ta outermost on both sides. The lowest 3 are held at the bulk's places. For this record DFT relaxed all but the 36 held atoms of the slab's 84 (Ta₄₈N₃₆), in a periodic cell of 10.15 by 10.15 Å at 120° (0.89 nm²) that is 27.5 Å high.", "dft": "Plane-wave PAW DFT, with a cutoff of 570 eV (around which the plane waves fade out), a 3×3 mesh of k-points shifted from Γ by 0.5 and 0.5 of a step, Gaussian smearing of 0.2 eV and a dipole correction. Each gas is one molecule in a box, at the same cutoff. Structures were converged on r²SCAN+rVV10's own forces, to 0.03 eV/Å unless a doubt says otherwise, by our optimiser, in which a learned potential only chooses the next point. Each energy is then a single point with a search for lower electronic states, magnetic ones included. The values in rev-vdW-DF2 and RPBE are such single points on r²SCAN+rVV10's structures, and not those methods' own minima or saddles. RPBE has no dispersion term, so can put a state that dispersion binds, as it does a large adsorbed molecule, far too high.", "search": "Paths were searched with the potential PET-MAD (PET-MAD-S 1.6, learned from r²SCAN without spin), with D3(BJ) added. From 2 choices of reacting atoms it relaxed 108 poses with the bonds half made, tried to climb from 16 of them to saddles, and drove the bonds from 10 other starts, and found 24 paths, repeats included. The choices were of these sorts: with only F drawn to Ta; with F drawn to Ta and C to Ta. 4 of the lowest paths were then tried in DFT. The record gives one that runs downhill from the gas if there is one, and otherwise the lowest, preferring those without side reactions. Each saddle has a negative curvature in DFT, and was followed down on both sides. A lower path, or another reaction altogether, may exist. Any barrier between the gas and the path's start wasn't searched for in DFT. Beside those counts, a second search from 30 new starts, with another learned potential, offered DFT one further path. The lowest product was sought from poses of the whole gas, and then by 394 relaxations in another learned potential, with the fragments set down at random sites or as in like cases' products. DFT relaxed 4 of the forms that those searches gave. The times that are listed leave out those searches' runs on the potentials.", "zero_point_terms": "They are harmonic, from the vibrations of 9 atoms at and around the reacting bonds, with all the others held.", "warnings": "The optimiser's points go through the program's interface for dynamics, which can warn of a trajectory's energy whenever the search jumps to an unrelated structure. A real change of electronic state at a given structure shows against its single point, and is then listed as a doubt."}, "known_errors": ["This sort of step hasn't been checked against measurements. Where 17 saddles from the same search were set against experiments, mostly for small molecules on silicon and metals, r²SCAN+rVV10's energy from the gas was off by 0.38 eV on average (70% of their mean size), and too low in 16. In a related check of 14 measured bonds of H, O, Cl and I atoms to metals, r²SCAN+rVV10 overbound by a mean 12% (28% in the four with a halogen), where RPBE erred by 5%.", "In a random 44 steps with a whole barrier, a harder search from another seed moved that by a mean 0.04 eV (3%), and lowered no highest saddle by over 0.05 eV, but in two it found only a barrier 0.3 or 0.5 eV (5 or 48%) higher. Of eight with a partial or stray path, it lowered one by 1.05 eV (75% of those barriers' mean). Of 11 with no barrier, it gave a saddle in one. ", "Energies are electronic ones, extrapolated to no smearing, with no zero-point, thermal or entropy terms and no spin–orbit coupling. They hold for this slab and coverage, and the slab's size wasn't varied for this case."], "doubts": ["Some of these results are doubtful; see the notes after them."], "reacting_bonds": {"mechanism_searched": "One C–F bond parts. The halves were drawn towards open atoms of the surface, but are free to end anywhere, or to part further.", "site_and_mechanism": "with only F drawn to Ta", "bonds_to_break": ["F86–C85"], "pairs_that_the_search_drew_together": ["Ta73–F86"]}, "outcome": "One saddle was found on the path. At another site the product's fragments didn't hold, but parted further as DFT relaxed them, for a reaction energy of -9.05 eV in r²SCAN+rVV10.", "values": [{"quantity": "barrier", "definition": "The energy of the saddle less that of the adsorbed complex. The path itself starts 0.04 eV above the latter, and no barrier between those two was calculated.", "eV": {"r²SCAN+rVV10": 0.91, "rev-vdW-DF2": 1.0, "RPBE": 1.35}, "agreement": "The slab's 2 methods with dispersion span 0.09 eV, or 10% of r²SCAN+rVV10's value.", "zero_point_term_to_add_eV": {"r²SCAN+rVV10": -0.06}}, {"quantity": "saddle's energy from the gas", "definition": "The energy of the saddle less that of the reactants apart. It's negative where the saddle lies below the gas's level.", "eV": {"r²SCAN+rVV10": 0.71, "rev-vdW-DF2": 0.88, "RPBE": 1.47}, "agreement": "The slab's 2 methods with dispersion agree on the sign, and span 0.17 eV, or 24% of r²SCAN+rVV10's value. RPBE, without dispersion, has the same sign as r²SCAN+rVV10.", "zero_point_term_to_add_eV": {"r²SCAN+rVV10": -0.05}}, {"quantity": "reverse barrier", "definition": "The energy of the saddle less that of the path's end.", "eV": {"r²SCAN+rVV10": 4.06, "rev-vdW-DF2": 3.74, "RPBE": 3.22}, "agreement": "The slab's 2 methods with dispersion span 0.32 eV, or 8% of r²SCAN+rVV10's value.", "zero_point_term_to_add_eV": {"r²SCAN+rVV10": 0.02}}, {"quantity": "largest rise", "definition": "Each method's own largest rise from one state to a later one, between the reactants and the products, among the states that it calculated. In r²SCAN+rVV10 it's from the adsorbed complex to the saddle.", "eV": {"r²SCAN+rVV10": 0.91, "rev-vdW-DF2": 1.0, "RPBE": 1.47}, "agreement": "The slab's 2 methods with dispersion span 0.09 eV, or 10% of r²SCAN+rVV10's value.", "zero_point_term_to_add_eV": {"r²SCAN+rVV10": -0.06}}, {"quantity": "adsorption energy", "definition": "The energy of the adsorbed complex less that of the reactants apart. It's negative where the gas binds, before it reacts. Only places near the reacting sites were searched.", "eV": {"r²SCAN+rVV10": -0.2, "rev-vdW-DF2": -0.12, "RPBE": 0.12}, "agreement": "The slab's 2 methods with dispersion agree on the sign, and span 0.08 eV, or 40% of r²SCAN+rVV10's value. RPBE, without dispersion, has the opposite sign to r²SCAN+rVV10.", "zero_point_term_to_add_eV": {"r²SCAN+rVV10": 0.01}}, {"quantity": "reaction energy", "definition": "The energy of the path's end less that of the reactants apart. It's negative where the step releases energy. The product is the minimum in which this path ends, and may not be the lowest.", "eV": {"r²SCAN+rVV10": -3.35, "rev-vdW-DF2": -2.86, "RPBE": -1.75}, "agreement": "The slab's 2 methods with dispersion agree on the sign, and span 0.49 eV, or 15% of r²SCAN+rVV10's value. RPBE, without dispersion, has the same sign as r²SCAN+rVV10.", "zero_point_term_to_add_eV": {"r²SCAN+rVV10": -0.07}}], "rate_constants": {"about": "log₁₀ of rates in s⁻¹ over one saddle at one site, by harmonic transition-state theory. Each takes its method's energies, and r²SCAN+rVV10's quantum vibrations of the atoms that the zero-point terms cover, with those under 50 cm⁻¹ raised to that. The spread is that of the methods with dispersion. It isn't the whole error, since tunnelling, other paths, anharmonic motion and the other atoms' entropy are left out. None is given where a barrier is too low for the theory, or from a molecule that the method binds by under 3kT. They haven't been checked against measurements, and aren't rates of growth or etching.", "tables": [{"of": "From the gas over the saddle. It's for a free site and an ideal gas at 1 Torr, and holds while adsorbed molecules mostly desorb again. None is given where they would mostly fill the site.", "rates": [{"celsius": 25, "log10_per_second": {"r²SCAN+rVV10": -9.3, "rev-vdW-DF2": -12.1, "RPBE": -22.1}, "spread_in_decades": 2.8}, {"celsius": 250, "log10_per_second": {"r²SCAN+rVV10": -3.9, "rev-vdW-DF2": -5.5, "RPBE": -11.2}, "spread_in_decades": 1.6}, {"celsius": 600, "log10_per_second": {"r²SCAN+rVV10": -0.8, "rev-vdW-DF2": -1.7, "RPBE": -5.2}, "spread_in_decades": 0.9}]}, {"of": "From the adsorbed complex over the saddle. The molecule can desorb instead, so this doesn't rank gases by how readily they react.", "rates": [{"celsius": 25, "log10_per_second": {"r²SCAN+rVV10": -2.3, "rev-vdW-DF2": -3.8, "RPBE": null}, "spread_in_decades": 1.5}, {"celsius": 250, "log10_per_second": {"r²SCAN+rVV10": 4.1, "rev-vdW-DF2": null, "RPBE": null}}]}, {"of": "Backwards from the path's end over the saddle.", "rates": [{"celsius": 25, "log10_per_second": {"r²SCAN+rVV10": -54.9, "rev-vdW-DF2": -49.4, "RPBE": -40.6}, "spread_in_decades": 5.5}, {"celsius": 250, "log10_per_second": {"r²SCAN+rVV10": -25.0, "rev-vdW-DF2": -21.9, "RPBE": -16.8}, "spread_in_decades": 3.1}, {"celsius": 600, "log10_per_second": {"r²SCAN+rVV10": -9.1, "rev-vdW-DF2": -7.3, "RPBE": -4.2}, "spread_in_decades": 1.8}]}]}, "notes": ["A separate search over sites and conformers found no product of this equation alone that lies more than 0.05 eV below this path's.", "In rev-vdW-DF2 the atoms' moments differ much from r²SCAN+rVV10's in the saddle.", "In RPBE the atoms' moments differ much from r²SCAN+rVV10's in the saddle."], "states": {"about": "All of these are r²SCAN+rVV10's, unless a key names another method. An atom's number is its place in the cell, and a bonded neighbour is any atom within about 1.3 times the sum of the covalent radii, which at a saddle can be a mere contact. Energies count from the surface before the step, with any arriving gas far away. An imaginary wavenumber is from DFT's curvature along a direction that the optimiser's model gave, so its size is a lower limit. Stiff vibrations are the harmonic ones above 1300 cm⁻¹, of the atoms around the reacting bonds alone. Atoms' moments are Hirshfeld's. Where a molecule has no bound empty level, its LUMO is a state of its box. A d band's centre is taken from 10 eV below the Fermi level to 5 eV above. The dipole is the whole cell's, and is positive where its positive end is on top.", "in_order": [{"state": "the surface before the step", "is": "a minimum", "bonded_neighbours_Å": {"Ta73": "N61 2.24, N70 2.24, N72 2.24"}, "bader_charges_e": {"Ta73": 0.79}, "work_function_eV": 5.23, "d_band_centres_from_the_fermi_level_eV": {"Ta73": 0.51}, "dipole_e_Å": 0.01}, {"state": "the arriving gas", "is": "a molecule of CF₄", "lengths_Å": {"F86–C85": 1.32}, "bonded_neighbours_Å": {"C85": "F87 1.32, F86 1.32, F89 1.32, F88 1.32", "F86": "C85 1.32"}, "bader_charges_e": {"C85": 2.66, "F86": -0.66}, "homo_lumo_gap_eV": {"r²SCAN+rVV10": 10.81}}, {"state": "the adsorbed complex", "is": "a minimum off the path, the lowest that was found with the gas whole, which may lie at another site", "energy_eV": -0.2, "lengths_Å": {"F86–C85": 1.33, "F88–Ta77": 3.52, "F86–Ta73": 3.54}, "bonded_neighbours_Å": {"Ta73": "N61 2.24, N70 2.24, N72 2.24", "Ta77": "N65 2.24, N61 2.24, N64 2.24", "C85": "F87 1.32, F89 1.32, F86 1.33, F88 1.33", "F86": "C85 1.33", "F88": "C85 1.33"}, "bader_charges_e": {"Ta73": 0.81, "Ta77": 0.81, "C85": 2.65, "F86": -0.68, "F88": -0.68, "sum over the atoms from the gas": -0.06}, "work_function_eV": 5.06, "dipole_e_Å": 0.09}, {"state": "the path's start", "is": "a minimum", "energy_eV": -0.16, "lengths_Å": {"F86–C85": 1.33, "Ta73–F86": 4.55}}, {"state": "the saddle", "is": "a saddle", "energy_eV": 0.71, "lengths_Å": {"F86–C85": 1.74, "Ta73–F86": 2.41}, "imaginary_wavenumber_per_cm": 393, "stiff_vibrations_per_cm": [1400, 1400], "bonded_neighbours_Å": {"Ta73": "N72 2.22, N70 2.22, N61 2.27, F86 2.41", "C85": "F88 1.28, F87 1.28, F89 1.28, F86 1.74", "F86": "C85 1.74, Ta74 2.39, Ta77 2.41, Ta73 2.41"}, "bader_charges_e": {"Ta73": 0.87, "C85": 2.42, "F86": -0.71, "sum over the atoms from the gas": -0.29}, "moments_muB": {"cell": 1.43, "Ta73": 0.05, "C85": 0.17, "F86": 0.03}, "work_function_eV": 4.08, "dipole_e_Å": 0.57, "other_bonds_since_the_reactants": "Ta74–F86 and Ta77–F86 formed"}, {"state": "the path's end", "is": "a minimum", "energy_eV": -3.35, "lengths_Å": {"F86–C85": 2.73, "Ta73–F86": 2.18}, "bonded_neighbours_Å": {"Ta73": "F86 2.18, N72 2.20, N70 2.22, N61 2.25", "C85": "F87 1.32, F88 1.43, F89 1.49, Ta74 2.31, Ta75 2.79", "F86": "Ta77 2.17, Ta73 2.18, Ta74 2.23"}, "bader_charges_e": {"Ta73": 1.04, "C85": 1.22, "F86": -0.77, "sum over the atoms from the gas": -1.54}, "work_function_eV": 4.93, "dipole_e_Å": 0.15, "other_bonds_since_the_reactants": "Ta74–C85, Ta74–F86, Ta75–C85, Ta75–F88, Ta77–F86 and Ta83–F89 formed"}]}, "structures": {"about": "Positions in Å of the reacting groups and the atoms that hold them, with the vacuum along +z. The minima and saddles are r²SCAN+rVV10's. The slab is periodic in its plane, so two bonded atoms may be printed a cell apart.", "the path's start": "N61 -1.69 5.86 13.18; N70 -4.23 4.39 13.18; N72 -1.69 2.93 13.18; Ta73 -2.54 4.39 14.64; Ta74 -2.54 7.33 14.65; Ta75 0.00 0.00 14.64; Ta77 0.00 5.86 14.64; Ta83 -5.08 5.86 14.64; C85 -2.86 6.46 18.91; F86 -2.54 7.42 18.04; F87 -1.75 5.95 19.42; F88 -3.59 6.98 19.88; F89 -3.55 5.52 18.29", "the saddle": "N61 -1.69 5.86 13.19; N70 -4.23 4.39 13.18; N72 -1.70 2.93 13.18; Ta73 -2.56 4.36 14.65; Ta74 -2.56 7.36 14.65; Ta75 0.00 -0.01 14.64; Ta77 0.04 5.86 14.65; Ta83 -5.10 5.86 14.64; C85 -1.71 5.93 18.05; F86 -1.70 5.88 16.31; F87 -0.46 5.92 18.35; F88 -2.32 7.03 18.31; F89 -2.35 4.86 18.37", "the path's end": "N61 -1.69 5.85 13.21; N70 -4.23 4.39 13.19; N72 -1.70 2.93 13.17; Ta73 -2.55 4.34 14.63; Ta74 -2.54 7.36 14.68; Ta75 -0.03 0.06 14.69; Ta77 0.04 5.86 14.63; Ta83 -5.12 5.79 14.71; C85 -3.73 7.45 16.66; F86 -1.66 5.79 15.99; F87 -3.03 7.44 17.78; F88 -4.72 8.45 16.87; F89 -4.61 6.26 16.83"}, "notes_on_the_results": {"doubts": ["θ-TaN has the structure of WC, and isn't the usual hexagonal phase, ε. Barrier films are mostly cubic or amorphous.", "The program warned of the electronic state or energy of the surface before the step (unconfirmed nonmagnetic state).", "The single point of the saddle has a force of 0.90 eV/Å, where the run that made its structure had 0.01. That run had no spin, and the single point has moments.", "The program warned of the electronic state or energy of the adsorbed complex (unconfirmed nonmagnetic state)."]}, "run_times": ["search for the step's paths with the learned potential PET-MAD and D3(BJ) (89 atoms): 1,931 s on 16 vCPUs (Intel Xeon).", "starts for a second search with the learned potential PET-MAD and D3(BJ) (89 atoms): 441 s on 8 vCPUs (AMD EPYC).", "searches for saddles and their ends with a learned potential, and not DFT (89 atoms): 186 s on one shared H100.", "single points on a second search's paths with the learned potential PET-MAD and D3(BJ) (89 atoms): 52 s on 4 vCPUs (AMD EPYC).", "r²SCAN+rVV10 relaxation, with the learned potential PET-MAD choosing the steps, 9 runs (84 to 89 atoms): 356 to 2,625 s each on 16 vCPUs (AMD EPYC, AMD EPYC 9755, Intel Xeon, Intel Xeon 6975P-C).", "r²SCAN+rVV10 single point, with a search for lower electronic states, 12 runs (84 to 89 atoms): 3,428 to 13,003 s each on 16 vCPUs (AMD EPYC, AMD EPYC 9755, Intel Xeon, Intel Xeon 6975P-C).", "r²SCAN+rVV10 relaxation of a molecule in the DFT code, with the learned potential PET-MAD choosing the steps (5 atoms): 15 s on 8 vCPUs (AMD EPYC).", "r²SCAN+rVV10 single point of a molecule in the DFT code, with a search for lower electronic states (5 atoms): 16 s on 8 vCPUs (AMD EPYC).", "r²SCAN+rVV10 search for saddles and their ends in the DFT code, with the learned potential PET-MAD choosing the steps (89 atoms): 37,893 s on 16 vCPUs (Intel Xeon).", "rev-vdW-DF2 single point of a molecule in the DFT code, with a search for lower electronic states (5 atoms): 10 s on 8 vCPUs (AMD EPYC).", "RPBE single point of a molecule in the DFT code, with a search for lower electronic states (5 atoms): 5 s on 8 vCPUs (AMD EPYC).", "rev-vdW-DF2 single point, with a search for lower electronic states (84 atoms): 975 s on 16 vCPUs (Intel Xeon).", "RPBE single point, with a search for lower electronic states (84 atoms): 469 s on 16 vCPUs (AMD EPYC).", "rev-vdW-DF2 single points on 3 structures in the DFT code, with a search for lower electronic states (89 atoms): 2,247 s on 16 vCPUs (AMD EPYC).", "RPBE single points on 3 structures in the DFT code, with a search for lower electronic states (89 atoms): 2,754 s on 16 vCPUs (Intel Xeon 6975P-C).", "r²SCAN+rVV10 force constants by finite differences in the DFT code, 4 runs (84 to 89 atoms): 2,592 to 4,115 s each on 16 vCPUs (AMD EPYC, Intel Xeon, Intel Xeon 6975P-C).", "r²SCAN+rVV10 force constants by finite differences in the DFT code (5 atoms): 65 s on 8 vCPUs (AMD EPYC)."]}